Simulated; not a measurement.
{"formula": "La2Ru5Ga9", "space_group": "I4/mmm", "property": "electron–phonon coupling and superconductivity", "method": {"name": "Harmonic phonons and their coupling to the electrons by linear response in r²SCAN, without spin–orbit coupling, and then the isotropic Eliashberg equations, with an assumed μ* of 0.13, the conventional value (arXiv:cond-mat/9604124), which we take at the phonons' root mean square energy", "program": "dft", "known_error": "In our tests on 39 superconductors it gave 0.3 to 5.5 times the measured transition temperature, and typically 1.3 times, on 20 its λ was typically 1.5 times the value inferred from experiment, and a few metals that hardly superconduct, or don't, got transitions of up to 12 K."}, "notes": ["The mesh of phonons stands for a supercell 14 Å wide. The electrons' smearing of 0.4 eV, with which the phonons were calculated, can hide a weak charge-density wave. For the sums over the Fermi surface, the phonons and their coupling were interpolated onto a much denser mesh.", "A transition temperature of zero means that none was found down to 0.1 K."], "structure": {"cell": {"a": 6.212, "c": 13.764}, "sites": [["La", "4c", 0, 0.5, 0], ["Ru", "2a", 0, 0, 0], ["Ru", "4d", 0, 0.5, 0.25], ["Ru", "4e", 0, 0, 0.3243], ["Ga", "2b", 0, 0, 0.5], ["Ga", "16m", 0.2073, 0.2073, 0.1542]], "relaxed_in": "r²SCAN", "starting_structure": "a calculated one, made by putting other elements into a structure from the Materials Project or the Crystallography Open Database and relaxing it with the learned potential PET-OMat"}, "values": {"electron_phonon_coupling_lambda": 0.22, "lambda_by_the_element_that_moves": {"La": 0.03, "Ru": 0.08, "Ga": 0.11}, "three_lowest_branches_share_of_lambda_percent": 12, "most_strongly_coupled_share_of_the_zone_that_gives_half_of_lambda_percent": 39, "superconducting_temperature_K": 0.0, "superconducting_temperature_at_other_mu_star_K": {"0.10": 0, "0.16": 0}, "superconducting_temperature_anisotropic_K": 0.0, "sommerfeld_coefficient_with_phonon_enhancement_mJ_per_K2_per_mol_of_formula_units": 12, "states_of_both_spins_at_fermi_level_per_eV_per_atom": 0.26, "plasma_energy_eV": 2.3, "root_mean_square_fermi_speed_1e6_m_per_s": 0.36, "coupling_weighted_logarithmic_mean_phonon_energy_meV": 15, "coupling_weighted_root_mean_square_phonon_energy_meV": 18, "lambda_times_mean_square_phonon_energy_meV2": 76, "phonon_energy_below_which_half_of_lambda_lies_meV": 17, "highest_phonon_energy_meV": 34}, "ground_state": {"method": "r²SCAN", "program": "dft", "energy_above_hull_meV_per_atom": 3, "magnetic_order": "none"}, "notes_on_the_results": {"notes": ["With an eighth of the points on the mesh for the Fermi surface, λ comes out within 1%. The density of states on the mesh for the Fermi surface is 6% below the converged one, so λ is probably about as much too low. The figure that is given for the states at the Fermi level is the converged one, and not the mesh's. The phonons' own mesh wasn't refined. The phonons were calculated directly at none of the wavevectors that would double the primitive cell, so an instability there could be missed."]}, "run_times": {"this_property": ["r²SCAN single point, 2 runs (16 atoms): 7 s (32 k-points) and 30 s (392 k-points) on 4 vCPUs.", "r²SCAN relaxation (16 atoms, 147 k-points, 2 steps): 7 s on 16 vCPUs (Intel Xeon).", "r²SCAN DFPT electron–phonon coupling with its ground state, Boltzmann resistivity and Eliashberg equations (16 atoms, 72 k-points, 9-point q-mesh, 1,944-point fine k- and q-mesh): 2.4 h on 60 vCPUs (Intel Xeon).", "Together these used 145 vCPU-hours."]}}